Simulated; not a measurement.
{"formula": "ScTiNiIr", "space_group": "F-43m", "property": "Mössbauer parameters", "of": {"nucleus": "193Ir"}, "method": {"name": "r²SCAN", "program": "dft", "known_error": "These runs use the DFT code's usual PAW data, as the ground state did."}, "notes": ["The hyperfine field rests on the calculated magnetic order, leaves out its orbital and dipolar parts, which can be as large, and isn't given as a value. It has hardly been tested at this nucleus, and may be several times off.", "Spin–orbit coupling is left out, which can move the gradients at and beside Ir. In our tests it moved some heavy elements' by next to nothing, and Bi's in Bi₂Se₃ by over half.", "The gradients are those of the magnetic state, whose order, uneven filling of the orbitals or slight distortion can give a site a gradient or an asymmetry that the structure's symmetry forbids."], "caution": "The crystal's structure or ground state is in some doubt; see the notes after the results.", "structure": {"cell": {"a": 6.241}, "sites": [["Sc", "4a", 0, 0, 0], ["Ti", "4b", 0.5, 0.5, 0.5], ["Ni", "4c", 0.25, 0.25, 0.25], ["Ir", "4d", 0.75, 0.75, 0.75]], "relaxed_in": "r²SCAN", "starting_structure": "a calculated one from the Alexandria database"}, "values": {"sites": {"Ir": {"isomer_shift_mm_per_s": 2.33, "quadrupole_splitting_mm_per_s": 0.03, "Vzz_1e21_V_per_m2": 0.176, "asymmetry": 0, "Vzz_axis": "along ⟨111⟩ (along its bonds to Sc and Ti)", "contact_hyperfine_field_T": null}}}, "ground_state": {"method": "r²SCAN", "program": "dft", "energy_above_hull_meV_per_atom": 51, "magnetic_order": "antiferromagnetic"}, "notes_on_the_results": {"notes": ["The parameters are for atoms at rest. Velocities are for the γ ray of 73 keV. The splitting has the sign of eQVzz, for the ground level's tabulated quadrupole moment Q of +751 mb (Stone, IAEA, INDC(NDS)-0833, 2021).", "At Ir the calculation gives a contact hyperfine field of size 2.3 T.", "By Löwdin's projections in the DFT code, Ir's d orbitals hold 8.06 electrons, and dxy + dx²−y² − (dxz + dyz)/2 − dz² is +0.01, with z along the axis of Vzz. These counts move charge from anions to cations, so they compare only between sites with like neighbours, and to about 0.03 electron. A positive imbalance makes Vzz more positive, but uneven p orbitals, which aren't counted, often outweigh it.", "The isomer shift is against Ir metal, from the density at the nucleus by a straight line that is fitted to the measured shifts of 7 sites. So few sites make the known error itself unsure, and five of them are complex ions, which we calculated in salts of our own choice.", "The structure's symmetry would allow no gradient at Ir, but the magnetic order, or a distortion too slight to be shown, breaks that symmetry.", "The remaining notes are on the crystal's structure and ground state.", "Only some starts reach its moments, and DFT often gives such a metal moments that the real one lacks, so this one's may not be real."]}, "run_times": {"this_property": ["r²SCAN single point with electric field gradients (8 atoms, 4,000 k-points, spin-polarised): 3.4 min on 16 vCPUs (Intel Xeon).", "r²SCAN single point with electric field gradients on a coarser k-mesh as a check (8 atoms, 1,728 k-points, spin-polarised): 3.3 min on 4 vCPUs (Intel Xeon).", "r²SCAN single point (8 atoms, 2,048 k-points, spin-polarised): 2.2 min on 16 vCPUs (AMD EPYC).", "Together these used 1.7 vCPU-hours."]}}